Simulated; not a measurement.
{"formula": "MgHgSe2", "space_group": "P-4m2", "property": "point defect", "of": {"defect": "Cr on Mg's site"}, "method": {"name": "r²SCAN+rVV10 supercell at one k-point, searched from several starting structures in PBEsol, corrected for its size, and set against HSE06's band edges", "program": "VASP 6.6.1, with our DFT code for the band edges and the permittivity, and pydefect 0.10.1 for the correction", "known_error": "Twenty-nine levels of Ti to Cu, nearly all in tetrahedral semiconductors, were 0.2 eV from measured ones on average, but both in gaps of over 3.5 eV were 0.8 too high; formation energies were 0.5 eV off for Schottky and Frenkel pairs, nearly all in halides, and a like calculation of neutral oxygen vacancies was 0.8 eV off."}, "notes": ["Charges from +4 to −2 were calculated, in a supercell of 48 atoms whose images lie 11.3 Å apart. There, at one mean-value k-point, away from Γ, VASP relaxed 41 defect structures with PBEsol, and then, with r²SCAN+rVV10, the best at each charge that the defect held. A relaxation stops, often at its first step in the second functional, once it is predicted to gain under 4 meV more in the first or 8 meV in the second, and that gain is counted. One that runs out of steps may have up to 50 meV left. The size correction (after Kumagai and Oba) uses a static permittivity of 10.6 to 14.7 by axis.", "Only the nearest neighbours are listed, so longer bonds may be left out.", "The remaining notes are on the crystal's structure and ground state.", "Without spin–orbit coupling, a narrow gap in r²SCAN+rVV10 of a compound of Sb, Te, Hg or Tl can be too wide as well as too narrow."], "caution": "Some of these results are doubtful; see the notes after them.", "structure": {"cell": {"a": 4.298, "c": 5.941}, "sites": [["Mg", "1a", 0, 0, 0], ["Hg", "1c", 0.5, 0.5, 0.5], ["Se", "2g", 0, 0.5, 0.2355]], "relaxed_in": "r²SCAN+rVV10", "starting_structure": "a guess, made by putting other elements into a structure that a learned potential had relaxed, and scaling its cell"}, "values": {"host_band_gap_eV": 1.51, "stable_charges": [2, 1, 0], "further_charges_may_be_stable": true, "transition_levels": [{"charges": "+2/+1", "above_valence_band_eV": 0.32, "below_conduction_band_eV": 1.19}, {"charges": "+1/0", "above_valence_band_eV": 0.9, "below_conduction_band_eV": 0.61}], "formation_energy_with_fermi_level_at_valence_band_top_eV": {"+3": 0.3, "+2": -0.06, "+1": 0.26, "0": 1.15, "-1": 3.11}, "formation_energy_with_fermi_level_in_mid_gap_eV": 1.01, "growth_for_these_energies": {"favours_the_defect": "most", "chemical_potentials_from_elements_at_0_K_eV": {"Cr": -1.42, "Mg": -2.44}, "in_equilibrium_with": ["the phases into which the crystal would decompose, in its place", "elemental Hg", "solid HgSe from the Materials Project", "solid MgSe from the Materials Project", "solid HgCr₂Se₄ from the Materials Project"]}, "unpaired_electrons": {"+2": 2, "+1": 3, "0": 4}, "capture_of_a_carrier": {"charge_before": 0, "captures": "hole", "zero_phonon_line_eV": 0.9, "relaxation_energy_eV": 0.34, "mean_phonon_energy_meV": 18, "huang_rhys_factor": 18.5, "classical_barrier_to_nonradiative_capture_eV": 0.23, "emission_peak_if_radiative_eV": 0.56, "emission_width_at_300_K_eV": 0.32}}, "ground_state": {"method": "r²SCAN+rVV10", "program": "our DFT code", "energy_above_hull_meV_per_atom": 37, "magnetic_order": "none"}, "notes_on_the_results": {"notes": ["Aligned by the mean electrostatic potential, HSE06's valence-band top lies 0.28 eV below r²SCAN+rVV10's, and its conduction-band bottom 0.21 eV above r²SCAN+rVV10's, whose gap is 1.02 eV with the supercell's settings. These values leave out spin–orbit coupling, which narrows the ground state's gap by 0.10 eV. Unless it is said below, a deep level stays put while those edges move, so its depth changes by that edge's shift.", "No negative state was found to be stable in the gap (though the crossing (0/−1) lies only 0.44 eV inside the conduction band).", "At a charge of +2, with two unpaired electrons and 84% of the atoms' spin on one Cr, it has 4 Se at 2.36 Å, where Mg had 4 Se at 2.56 Å. At a charge of +1, with three unpaired electrons and 90% of the atoms' spin on one Cr, it has 4 Se at 2.44 Å, where Mg had 4 Se at 2.56 Å. At a charge of 0, with four unpaired electrons and 94% of the atoms' spin on one Cr, it has 4 Se at 2.52 Å, where Mg had 4 Se at 2.56 Å.", "These energies put the crystal 37 meV per atom above its competing phases of other formulas, so it is taken as level with them, which narrows the chemical potentials' range or fixes them.", "At a charge of 0 the defect can capture a hole from the valence-band top, which frees 0.90 eV. The atoms then move, by 4.9 amu^½ Å in mass-weighted distance, and give 0.34 eV to phonons, so the emission peaks at 0.56 eV. Of that relaxation, 0.12 eV is the correction for the cell's size, mostly for the ions' polarisation beyond it. The motion and its forces are only those within the cell. By the forces that set off that motion, the phonons' mean energy is 18 meV, and so the Huang–Rhys factor is 19. That makes the band 0.19 eV wide at half its height in the cold, and 0.32 eV at 300 K. The two states' parabolas cross 0.23 eV up, which is the classical barrier to capture without light. Any error in HSE06's gap passes into these energies. Stiff modes rule the phonons' mean energy, so the Huang–Rhys factor is a lower bound. This isn't the light of a transition within Cr's own d or f shells, which wasn't calculated. In our tests in GaN, this method's emission peaks were 0.15 to 0.9 eV too low.", "At a charge of +2 and 0 at least one starting structure didn't settle, or rearranged the whole cell, and is left out. Where Cr has a partly filled d or f shell, its levels are less sure, since r²SCAN misplaces such a shell. At a charge of +4 a state with two unpaired electrons lay lowest in PBEsol, but had some of its charge in a band. So the one that was kept, with no unpaired electrons, may be an excited state, and that charge more stable than it seems.", "These numbers aren't settled, and are only for information. With the Fermi level at the valence-band top, the formation energy came out at 7.75 eV at a charge of −2.", "With the Fermi level at the valence-band top, the formation energy is 1.13 eV at a charge of +4. By these runs that charge is never stable, and in a larger cell the defect may not keep it.", "With the Fermi level less than 0.03 eV above the valence-band top its energy is below zero, so it would form until it had pushed the Fermi level back.", "Another form of this crystal is 2 meV per atom lower, so this one may be unstable to a distortion that this supercell can't hold."]}, "run_times": {"this_property": ["Our DFT code, r²SCAN single point, 2 runs (4 atoms): 6 s (96 k-points) and 11 s (360 k-points) on 4 vCPUs (AMD EPYC).", "Our DFT code, r²SCAN single point with band energies, 2 runs (4 atoms, 96 k-points): 6 s (bands at 3 k-points) and 12 s (bands at 78 k-points) on 4 vCPUs (AMD EPYC).", "Our DFT code, HSE06 single point with band energies (4 atoms, 245 k-points, bands at 3 k-points): 43 s on 16 vCPUs (AMD EPYC).", "Our DFT code, r²SCAN single point with band energies (4 atoms, 245 k-points, bands at 4 k-points): 6 s on 4 vCPUs (AMD EPYC).", "Our DFT code, r²SCAN DFPT Γ-point phonons, permittivity and Born charges with their ground state (4 atoms, 192 k-points, 800-point k-mesh for the density and further k-points of its own for the field's response): 79 s on 4 vCPUs (AMD EPYC).", "Our DFT code, r²SCAN DFPT Γ-point phonons with their ground state (4 atoms, 768 k-points): 23 s on 16 vCPUs (AMD EPYC).", "pydefect, finite-size charge corrections, 42 runs: 2 to 3 s each on 4 vCPUs (AMD EPYC), summing to 1.7 min.", "Its runs, timed or not, include those on the perfect crystal, and any on an element, but not those behind its hull of competing phases."]}}